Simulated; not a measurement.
{"formula": "Cd2P2O7·2H2O", "space_group": "P-1", "property": "refractive index and optical absorption", "method": {"name": "r²SCAN by independent particles, moved to HSE06's gap, without excitons, local fields, phonons or spin–orbit coupling", "program": "dft", "known_error": "In our tests on 54 crystals with direct gaps over 1.2 eV, it missed the refractive index measured below the gap by 3% on average, while Abbe numbers were about a quarter too high, and absorption near the edge was often only half the measured."}, "notes": ["The remaining notes are on the crystal's structure and ground state.", "The gap in r²SCAN is typically 20 to 30% too narrow, by our tests."], "structure": {"cell": {"a": 6.591, "b": 7.322, "c": 8.018, "alpha": 84.87, "beta": 76.38, "gamma": 72.57}, "sites": [["Cd", "2i", 0.1967, 0.2415, 0.0144], ["Cd", "2i", 0.2477, 0.6367, 0.2519], ["H", "2i", 0.1577, 0.2786, 0.5192], ["H", "2i", 0.1745, 0.0479, 0.356], ["H", "2i", 0.178, 0.101, 0.6428], ["H", "2i", 0.4078, 0.9794, 0.243], ["P", "2i", 0.2335, 0.5167, 0.6851], ["P", "2i", 0.3261, 0.7943, 0.8561], ["O", "2i", 0.0021, 0.5327, 0.7888], ["O", "2i", 0.091, 0.1747, 0.5622], ["O", "2i", 0.1471, 0.7647, 0.007], ["O", "2i", 0.2548, 0.9919, 0.2441], ["O", "2i", 0.2618, 0.4756, 0.4991], ["O", "2i", 0.2736, 0.724, 0.6896], ["O", "2i", 0.3145, 0.0045, 0.8163], ["O", "2i", 0.3949, 0.3717, 0.7753], ["O", "2i", 0.448, 0.3236, 0.1259]], "relaxed_in": "r²SCAN", "starting_structure": "a guess, made by putting other elements into another crystal's structure, and relaxing or resizing it with learned potentials"}, "values": {"refractive_index_at_long_wavelengths": 1.65, "electronic_permittivity": 2.71, "refractive_index_at_589_nm": 1.66, "refractive_index_at_589_nm_by_polarisation": {"at 26° from b": 1.65, "at 30° from c": 1.66, "at 15° from a": 1.67}, "birefringence_at_long_wavelengths": 0.013, "birefringence_at_589_nm": 0.013, "abbe_number": 67, "onset_of_direct_absorption_at_1_per_μm_eV": 6.09, "onset_above_band_gap_eV": 0.8, "onset_of_direct_absorption_at_10_per_μm_eV": 7.09, "direct_absorption_at_589_nm_per_μm": 0, "efficiency_of_an_ideal_solar_cell_0.5_μm_thick_by_direct_absorption_percent": 0.0}, "ground_state": {"method": "r²SCAN", "program": "dft", "energy_above_hull_meV_per_atom": 0, "magnetic_order": "none"}, "notes_on_the_results": {"notes": ["Every transition is moved up by 1.20 eV, which makes the least direct gap 5.36 eV, as in HSE06. The band gap in HSE06 is 5.29 eV, and without phonons nothing is absorbed between the two.", "The transition across r²SCAN's least direct gap, at Γ, is weak: its Kane energy 2|p|²/m is 0.04 eV, as a mean over polarisations. The first transition at that point whose mean Kane energy is 1 eV or more lies 1.28 eV higher.", "Direct absorption that is under 1 per μm, but can still matter in a thick piece, begins at the least direct gap of 5.36 eV.", "Some polarisation reaches 1 per μm at 5.82 eV, and at 6.49 eV all of them do, a spread of 0.67 eV. The first polarisation lies at 34° from a and the last at 17° from c, 72° apart.", "Up to 12 eV, the mean ε₂, smoothed by 0.1 eV, has a peak of 1.4 at 8.5 eV.", "The onsets share the error of HSE06's gap. In our tests on crystals other than halides to which it gave 4 to 6 eV, HSE06 missed 14 measured band gaps by 0.4 eV on average, nearly always too narrow, and 28 edges of absorption by as much, either way."]}, "run_times": {"this_property": ["HSE06 single point with band energies (34 atoms, 18 k-points, bands at 6 k-points): 33 s on 16 vCPUs (Intel Xeon).", "r²SCAN single point with independent-particle optics (34 atoms, 60 k-points, 194 bands, k·p interpolation between the k-points): 54 s on 16 vCPUs (Intel Xeon).", "r²SCAN single point with independent-particle optics (34 atoms, 60 k-points, 1 k-point for the optics, 53 empty bands): 29 s on 16 vCPUs (Intel Xeon).", "Together these used 31 vCPU-minutes."]}}